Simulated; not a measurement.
{"formula": "Sc2NiCu", "space_group": "P4/mmm", "property": "orbital make-up of the electronic states", "method": {"name": "r²SCAN, with Löwdin's projections of the states", "program": "our DFT code", "known_error": "In our tests on 61 crystals, our DFT code and VASP agreed within 0.05 eV on a centre and 1 point on a share nine times in ten, but another choice of orbitals often changes a share by 10 to 60% of itself, and typically moves a centre by 0.1 eV, or by 0.3 for an early metal's d and 0.7 for a metal's p."}, "notes": ["Our DFT code projects the states on free atoms' orbitals, made orthogonal by Löwdin's method, and our own script averages over energy, so counts and shares are approximate.", "A shell's centre is the mean energy of the middle 80% of its filled states, over all its element's atoms, and its marks are the means around their 10% and 90% points. Its count includes its share of the bonds, so a formally empty shell has one too.", "Energies are from the Fermi level, and states are counted down to −12 eV, or −17 for Sc 3d. A shell may have gaps between its marks, so its centre is a mean and needn't be a level. Weight in a distant band can pull a mark far out, and the centre too.", "Densities of states are of both spins, and are converged to about 5%, except beside narrow peaks and in dips. Those at the Fermi level are averaged over about 0.1 eV, so beside a steep edge they take in its tail.", "The rest of the states lies in shells that aren't named, such as most elements' outer s, or in no orbital, as between the atoms. Most metals' empty p shells aren't projected on, so their neighbours' counts and shares take in part of that weight.", "The d shell of Sc is wide enough to take in part of the neighbours' states, so its weight in the filled states and at the Fermi level can be too high."], "values": {"filled_shells": {"Sc 3d": {"electrons_per_atom": 2.0, "centre_eV": -2.03, "lower_mark_eV": -4.0, "upper_mark_eV": -0.3}, "Ni 3d": {"electrons_per_atom": 8.9, "centre_eV": -1.99, "lower_mark_eV": -2.7, "upper_mark_eV": -1.2}, "Cu 3d": {"electrons_per_atom": 9.7, "centre_eV": -3.49, "lower_mark_eV": -3.9, "upper_mark_eV": -2.8}}, "states_at_the_fermi_level_per_eV_per_atom": 0.71, "mean_states_per_eV_per_atom_in_ranges_from_the_fermi_level": {"−1.5 to 0 eV": 0.63, "−0.3 to 0 eV": 0.7, "0 to 0.3 eV": 0.69, "0 to 1.5 eV": 0.86}, "shares_at_the_fermi_level_percent": {"Sc 3d": 50, "Ni 3d": 16, "Cu 3d": 5, "the rest": 29}, "states_at_the_fermi_level_per_eV_per_atom_of_its_element": {"Sc 3d": 0.71, "Ni 3d": 0.46, "Cu 3d": 0.13}}, "structure": {"cell": {"a": 4.514, "c": 3.187}, "sites": [["Sc", "2e", 0, 0.5, 0.5], ["Ni", "1a", 0, 0, 0], ["Cu", "1c", 0.5, 0.5, 0]], "relaxed_in": "r²SCAN", "starting_structure": "a calculated one from the Alexandria database"}, "ground_state": {"method": "r²SCAN", "program": "our DFT code", "energy_above_hull_meV_per_atom": 9, "magnetic_order": "none"}, "notes_on_the_results": {"notes": ["Within 1.5 eV of the Fermi level the density of states, per eV and atom and averaged over about 0.1 eV, is highest (2.09) at +1.05 eV. It stays above half of that from +0.83 to +1.18 eV. Within 1.5 eV of the Fermi level it is lowest (0.18) at +1.35 eV."]}, "run_times": {"this_property": ["Our DFT code, r²SCAN single point with density of states (4 atoms, 704 k-points, 4,725-point k-mesh for the density of states): 24 s on 4 vCPUs (Intel Xeon)."]}}